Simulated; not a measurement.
{"formula": "C6H8O4", "space_group": "P-1", "property": "band gap", "method": {"name": "HSE06, without phonons or spin–orbit coupling, but for the values that name the coupling", "program": "dft", "known_error": "In our tests on crystals of molecules or rare-gas atoms, HSE06's gap was 2 to 4.6 eV narrower than our G₀W₀'s and 3.8 narrower than one measured band gap, though 0.3 above one edge of absorption."}, "notes": ["Coordinates of k are in the reciprocal axes of the conventional cell."], "values": {"band_gap_eV": 4.64, "gap_type": "direct", "valence_top_at": "zone-boundary point k = (0, 0.5, −0.5)", "conduction_bottom_at": "zone-boundary point k = (0, 0.5, −0.5)", "least_direct_gap_eV": 4.64, "band_gap_with_spin_orbit_eV": 4.64}, "structure": {"cell": {"a": 3.706, "b": 5.499, "c": 8.214, "alpha": 101.32, "beta": 101.84, "gamma": 102.47}, "sites": [["C", "2i", 0.1003, 0.3026, 0.1797], ["C", "2i", 0.0994, 0.1231, 0.0204], ["C", "2i", 0.3283, 0.7314, 0.3449], ["H", "2i", 0.0441, 0.7376, 0.3577], ["H", "2i", 0.2657, 0.1985, 0.9385], ["H", "2i", 0.4819, 0.683, 0.4568], ["H", "2i", 0.4851, 0.9125, 0.3289], ["O", "2i", 0.0591, 0.7545, 0.7125], ["O", "2i", 0.3018, 0.5414, 0.1908]], "relaxed_in": "r²SCAN+rVV10", "starting_structure": "a measured one from the Crystallography Open Database"}, "ground_state": {"method": "r²SCAN+rVV10", "program": "dft", "energy_above_hull_meV_per_atom": 246, "band_gap_eV": 3.42, "magnetic_order": "none"}, "notes_on_the_results": {"notes": ["The conduction bands are as low at the zone-boundary point k = (0, 0.5, 0), to within 0.01 eV.", "Spin–orbit coupling doesn't change the gap in r²SCAN on this structure, and so is taken not to change HSE06's.", "The remaining notes are on the crystal's structure and ground state.", "Its volume ends 8% smaller than in the measured structure from which it began. The calculation leaves out thermal and zero-point expansion.", "Another structure of this formula, a measured one (COD 2016736) in space group P2_1/c, made of separate C₆H₈O₄ molecules whose atoms are bonded differently, lies 78 meV per atom below the crystal."]}, "run_times": {"this_property": ["HSE06 single point with band energies (18 atoms, 40 k-points, bands at 7 k-points): 10 s on 16 vCPUs (AMD EPYC).", "r²SCAN single point (18 atoms, 72 k-points): 8 s on 4 vCPUs (AMD EPYC).", "r²SCAN single point (18 atoms, 280 k-points): 11 s on 16 vCPUs (AMD EPYC).", "r²SCAN single point with band energies, 2 runs (18 atoms, 72 k-points): 7 s (bands at 39 k-points) and 9 s (bands at 251 k-points) on 16 vCPUs (AMD EPYC).", "r²SCAN single point with band energies (18 atoms, 72 k-points, bands at 30 k-points): 9 s on 4 vCPUs (AMD EPYC).", "r²SCAN+SOC single point with band energies (18 atoms, 72 k-points, with a search for the band edges over many further k-points): 12 s on 16 vCPUs (AMD EPYC).", "Together these used 14 vCPU-minutes.", "Of these, the runs added for a study of the band edges with spin–orbit coupling (methods run: r²SCAN, r²SCAN+SOC) used 12 vCPU-minutes.", "A calculation may also rest on runs that weren't added for it."]}}